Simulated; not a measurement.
{"formula": "BaSrTiS4", "space_group": "P2_1/m", "property": "point defect", "of": {"defect": "Ti vacancy"}, "method": {"name": "HSE06 supercell at one k-point, with the atoms held where r²SCAN+rVV10 left them after a search in PBEsol, and corrected for its size", "program": "VASP 6.6.1, with our DFT code for the band gap and the permittivities, and pydefect 0.10.1 for the correction"}, "notes": ["Charges from +2 to −4 were calculated, in a supercell of 56 atoms whose images lie 11.3 Å apart. There, at one mean-value k-point, away from Γ, VASP relaxed 45 defect structures with PBEsol, and then, with r²SCAN+rVV10, the best at each charge that the defect held. A relaxation stops, often at its first step in the second functional, once it is predicted to gain under 4 meV more in the first or 8 meV in the second, and that gain is counted. One that runs out of steps may have up to 50 meV left. The size correction (after Kumagai and Oba) uses a static permittivity taken as 9 to 74 by axis. In our DFT code's perturbation theory with r²SCAN a polar vibration is too near zero in frequency to fix the permittivity, and that vibration is taken as real and very soft.", "At a charge of −2 or above, the vacancy's holes can bond the anions around it in many ways. So further starting structures brought those anions together, or moved one towards the empty site. The most promising new structures, if any, were also relaxed in r²SCAN+rVV10, and count where it finds them clearly lower. A still lower one isn't ruled out.", "The remaining notes are on the crystal's structure and ground state.", "The gap in r²SCAN+rVV10 is typically 20 to 30% too narrow, by our tests."], "caution": "Some of these results are doubtful; see the notes after them.", "structure": {"cell": {"a": 6.799, "b": 6.709, "c": 8.652, "beta": 108.51}, "sites": [["Ba", "2e", 0.2219, 0.25, 0.4296], ["Sr", "2e", 0.2805, 0.25, 0.9515], ["Ti", "2e", 0.7203, 0.25, 0.8062], ["S", "2e", 0.902, 0.25, 0.0715], ["S", "2e", 0.9188, 0.25, 0.6399], ["S", "4f", 0.503, 0.0059, 0.2508]], "relaxed_in": "r²SCAN+rVV10", "starting_structure": "a calculated one from the Alexandria database"}, "values": {"host_band_gap_eV": 3.13, "stable_charges": [2, 0, -2, -4], "transition_levels": [{"charges": "+2/0", "above_valence_band_eV": 1.63, "below_conduction_band_eV": 1.5}, {"charges": "0/-2", "above_valence_band_eV": 1.82, "below_conduction_band_eV": 1.31}, {"charges": "-2/-4", "above_valence_band_eV": 2.7, "below_conduction_band_eV": 0.43}]}, "ground_state": {"method": "r²SCAN+rVV10", "program": "our DFT code", "energy_above_hull_meV_per_atom": 20, "magnetic_order": "none"}, "notes_on_the_results": {"notes": ["VASP then ran HSE06 on seven of the defect's structures and on the perfect cell, with the atoms held. Those are the states that were stable in r²SCAN or might become so, and the hybrid hasn't tested any other charge. The valence-band top is the perfect cell's highest level, moved by r²SCAN's step from its k-point to the true top, and the gap of 3.1 eV is HSE06's by our DFT code.", "As the Fermi level rises through the gap, the defect's charge goes from +2 to 0, then −2, then −4. (+2/0) lies 1.63 eV above the valence-band top and 1.50 eV below the conduction-band bottom. It takes more than one electron at once (negative U), and there the charge +1 lies 0.15 eV higher. (0/−2) lies 1.82 eV above the valence-band top and 1.31 eV below the conduction-band bottom. It takes more than one electron at once (negative U), and there the charge −1 lies 0.64 eV higher. (−2/−4) lies 2.70 eV above the valence-band top and 0.43 eV below the conduction-band bottom. It takes more than one electron at once (negative U), and there the charge −3 lies 0.39 eV higher.", "Counting from the valence-band top, the study from r²SCAN+rVV10's energies, in the same gap, has (+2/0) at 1.56 eV; (0/−2) at 1.68 eV; (−2/−4) at 2.57 eV.", "At a charge of −4, its 4 nearest S (at first 2.23 to 2.26 Å away) move about 0.25 Å outwards. At a charge of −2, its 4 nearest S (at first 2.23 to 2.26 Å away) move by up to 0.3 Å outwards and 0.5 Å inwards, and two S have formed a bond of 2.11 Å. At a charge of 0, one S atom nearby moves 1.9 Å, into the empty site, and then has 2 S at 2.05 to 2.08 Å. At a charge of +2, one S atom nearby moves 2.2 Å, into the empty site, and then has 3 S at 2.06 Å.", "At a charge of +2 it has in effect become S on Ti's site beside a vacancy of S. No barrier to that change was calculated, so a plain vacancy may persist, with other levels. Only the nearest neighbours are listed, so longer bonds may be left out.", "HSE06 often makes so wide a gap too narrow, by a few tenths of an eV or, in the widest, by over 2 eV, so levels may lie further from one edge or both than is given, and one just inside the true gap may be missed."], "on_the_method": {"known_error": "This sort of defect wasn't checked systematically, but donors' levels deeper than 0.1 eV were 0.3 eV from measured ones on average, and anion vacancies' 0.5 eV."}}, "run_times": {"this_property": ["Our DFT code, r²SCAN single point, 2 runs (14 atoms): 10 s (24 k-points) and 26 s (96 k-points) on 4 vCPUs (AMD EPYC).", "Our DFT code, r²SCAN single point with band energies (14 atoms, 24 k-points, bands at 85 k-points): 18 s on 16 vCPUs (AMD EPYC).", "Our DFT code, r²SCAN single point with band energies, 2 runs (14 atoms, 24 k-points): 13 s (bands at 10 k-points) and 18 s (bands at 28 k-points) on 4 vCPUs (AMD EPYC).", "Our DFT code, HSE06 single point with band energies (14 atoms, 24 k-points, bands at 3 k-points): 99 s on 16 vCPUs (AMD EPYC).", "Our DFT code, r²SCAN single point with band energies (14 atoms, 72 k-points, bands at 4 k-points): 15 s on 4 vCPUs (AMD EPYC).", "Our DFT code, r²SCAN DFPT Γ-point phonons, permittivity and Born charges with their ground state (14 atoms, 48 k-points, further k-points of its own for the field's response): 55 s on 16 vCPUs (AMD EPYC).", "pydefect, finite-size charge corrections, 45 runs: 2 to 4 s each on 4 vCPUs, summing to 1.9 min.", "Its runs, timed or not, include those on the perfect crystal, and the semilocal search for the defect's structures."]}}